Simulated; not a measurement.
{"series": "the step X–H + H′₂ → X–H′ + HH′ (X is the site's own atom), at the dangling bonds in a stack of SiO₂ on strained Si₀.₅Ge₀.₅(001)", "what_changes": "the site", "about": "These values are gathered from the members' own records, and the series may have further members that aren't given here. A pair of members is compared in the methods that have both. The methods disagree on it if two put it in opposite orders, each by more than any stated margin, and it's otherwise too close to tell if one is within that margin. Signs are counted likewise. A percentage is null where the mean size is within the margin. Agreement between methods doesn't show that they're right.", "quantities": [{"quantity": "the barrier from the start, in eV", "methods_and_checks": ["Plane-wave PAW DFT, with waves that fade out about a cutoff of 510 eV and end at 561, the one k-point (¼, ¼, ¼) and 0.01 eV of Gaussian smearing. A learned potential proposed each route, and r²SCAN and HSE06 each relaxed its ends and its elastic band, unless a member's note says otherwise. The other hybrids are single points on HSE06's path, and the other functionals on r²SCAN's. Each member has its own lowest route, so the partner atoms can differ, as well as what the series changes. A route has a start and an end. Each is this route's own local minimum, with the reactants or the products side by side, and their lowest form can lie well under it. Against 10 measured activation energies of H₂'s reaction with dangling bonds and of the H's loss, with zero-point terms, HSE06 was 0.35 eV off on average (16% of their size). That missed our marks, but beat predicting no change between like cases. The others' mean misses were: HISS 0.36 eV (17%), r²SCAN 0.39 eV (18%). At the Si and Ge of a channel, its barriers counted from H₂ in the gas were on average 0.33 eV too low (21%), and its energies to free an H atom 0.48 eV too high (18%). Some of the measured barriers count from H₂ dissolved in the oxide, which could move that first error by 0.1 eV (6%) either way. Those are all in Si, SiGe, SiC or SiO₂, and no other material's, passivant's or step's energy was checked. On SiO₂ on strained Si₀.₅Ge₀.₅(001): The disorder of so small a cell leaves a built-in field of about 0.5 V/nm in the film, in HSE06, which shifts its levels with depth."], "members": [{"member": "a dangling bond on O, backed by one Si, at H115, 5.3 Å into the amorphous SiO₂ from interface 1, strained Si₀.₅Ge₀.₅(001) under SiO₂", "note": "In r²SCAN another route's start, with the reactants placed otherwise, lies 0.15 eV under this one's, so the barrier from there is that much higher. In r²SCAN another route's end, with the products placed otherwise, lies 0.07 eV under this one's, so the barrier from there is that much higher.", "HSE06": 2.8, "HISS": 3.02, "r²SCAN": 2.75, "r²SCAN+rVV10": 2.74, "RPBE": 2.61}, {"member": "a dangling bond on Si, backed by one Ge, one O and one Si, at H111, 0.7 Å into the Si₀.₅Ge₀.₅ from interface 2, strained Si₀.₅Ge₀.₅(001) under SiO₂", "note": "In r²SCAN another route's start, with the reactants placed otherwise, lies 0.37 eV under this one's, so the barrier from there is that much higher. In r²SCAN another route's end, with the products placed otherwise, lies 0.20 eV under this one's, so the barrier from there is that much higher.", "HSE06": 1.57, "HISS": 1.77, "r²SCAN": 1.59, "r²SCAN+rVV10": 1.58, "RPBE": 1.48}, {"member": "a dangling bond on Si, backed by three O, at H113, 3.6 Å into the amorphous SiO₂ from interface 2, strained Si₀.₅Ge₀.₅(001) under SiO₂", "note": "In HSE06 and r²SCAN the program warned that an end may lie above its minimum, which would make the barrier from it too low. In r²SCAN the path dips at least 0.06 eV under its end on that side of the top, so the barrier from that dip is higher.", "HSE06": 2.34, "HISS": 2.52, "r²SCAN": 2.34, "r²SCAN+rVV10": 2.34, "RPBE": 2.18}, {"member": "a dangling bond on Si, backed by two Si and one Ge (a centre of the Pb family), at H106, 0.9 Å into the Si₀.₅Ge₀.₅ from interface 1, strained Si₀.₅Ge₀.₅(001) under SiO₂", "note": "In r²SCAN another route's end, with the products placed otherwise, lies 0.09 eV under this one's, so the barrier from there is that much higher.", "HSE06": 2.5, "HISS": 2.69, "r²SCAN": 2.48, "r²SCAN+rVV10": 2.47, "RPBE": 2.39}, {"member": "a dangling bond on Si, backed by two Si and one Ge, at H110, 0.8 Å into the Si₀.₅Ge₀.₅ from interface 2, strained Si₀.₅Ge₀.₅(001) under SiO₂", "HSE06": 2.37, "HISS": 2.55, "r²SCAN": 2.34, "r²SCAN+rVV10": 2.33, "RPBE": 2.25}], "agreement": {"margin": 0.05, "all methods": {"on_each_member's_sign": {"agree": 5, "disagree": 0}, "on_each_pair's_order": {"agree": 9, "disagree": 0, "too_close_to_tell": 1}}, "HISS against HSE06": {"on_each_member's_sign": {"agree": 5, "disagree": 0}, "on_each_pair's_order": {"agree": 9, "disagree": 0, "too_close_to_tell": 1}, "mean_difference": 0.194, "mean_absolute_difference_as_percent_of_the_mean_size": 8.4, "mean_absolute_difference_in_changes_between_members_as_percent_of_their_mean_size": 3.8}, "r²SCAN against HSE06": {"on_each_member's_sign": {"agree": 5, "disagree": 0}, "on_each_pair's_order": {"agree": 9, "disagree": 0, "too_close_to_tell": 1}, "mean_difference": -0.016, "mean_absolute_difference_as_percent_of_the_mean_size": 1.0, "mean_absolute_difference_in_changes_between_members_as_percent_of_their_mean_size": 6.5}, "r²SCAN+rVV10 against HSE06": {"on_each_member's_sign": {"agree": 5, "disagree": 0}, "on_each_pair's_order": {"agree": 9, "disagree": 0, "too_close_to_tell": 1}, "mean_difference": -0.024, "mean_absolute_difference_as_percent_of_the_mean_size": 1.2, "mean_absolute_difference_in_changes_between_members_as_percent_of_their_mean_size": 6.9}, "RPBE against HSE06": {"on_each_member's_sign": {"agree": 5, "disagree": 0}, "on_each_pair's_order": {"agree": 9, "disagree": 0, "too_close_to_tell": 1}, "mean_difference": -0.134, "mean_absolute_difference_as_percent_of_the_mean_size": 5.8, "mean_absolute_difference_in_changes_between_members_as_percent_of_their_mean_size": 9.5}}}, {"quantity": "the reverse barrier, in eV", "methods_and_checks": ["Plane-wave PAW DFT, with waves that fade out about a cutoff of 510 eV and end at 561, the one k-point (¼, ¼, ¼) and 0.01 eV of Gaussian smearing. A learned potential proposed each route, and r²SCAN and HSE06 each relaxed its ends and its elastic band, unless a member's note says otherwise. The other hybrids are single points on HSE06's path, and the other functionals on r²SCAN's. Each member has its own lowest route, so the partner atoms can differ, as well as what the series changes. A route has a start and an end. Each is this route's own local minimum, with the reactants or the products side by side, and their lowest form can lie well under it. Against 10 measured activation energies of H₂'s reaction with dangling bonds and of the H's loss, with zero-point terms, HSE06 was 0.35 eV off on average (16% of their size). That missed our marks, but beat predicting no change between like cases. The others' mean misses were: HISS 0.36 eV (17%), r²SCAN 0.39 eV (18%). At the Si and Ge of a channel, its barriers counted from H₂ in the gas were on average 0.33 eV too low (21%), and its energies to free an H atom 0.48 eV too high (18%). Some of the measured barriers count from H₂ dissolved in the oxide, which could move that first error by 0.1 eV (6%) either way. Those are all in Si, SiGe, SiC or SiO₂, and no other material's, passivant's or step's energy was checked. On SiO₂ on strained Si₀.₅Ge₀.₅(001): The disorder of so small a cell leaves a built-in field of about 0.5 V/nm in the film, in HSE06, which shifts its levels with depth."], "members": [{"member": "a dangling bond on O, backed by one Si, at H115, 5.3 Å into the amorphous SiO₂ from interface 1, strained Si₀.₅Ge₀.₅(001) under SiO₂", "note": "In r²SCAN another route's start, with the reactants placed otherwise, lies 0.15 eV under this one's, so the barrier from there is that much higher. In r²SCAN another route's end, with the products placed otherwise, lies 0.07 eV under this one's, so the barrier from there is that much higher.", "HSE06": 2.89, "HISS": 3.1, "r²SCAN": 2.81, "r²SCAN+rVV10": 2.8, "RPBE": 2.79}, {"member": "a dangling bond on Si, backed by one Ge, one O and one Si, at H111, 0.7 Å into the Si₀.₅Ge₀.₅ from interface 2, strained Si₀.₅Ge₀.₅(001) under SiO₂", "note": "In r²SCAN another route's start, with the reactants placed otherwise, lies 0.37 eV under this one's, so the barrier from there is that much higher. In r²SCAN another route's end, with the products placed otherwise, lies 0.20 eV under this one's, so the barrier from there is that much higher.", "HSE06": 1.47, "HISS": 1.6, "r²SCAN": 1.39, "r²SCAN+rVV10": 1.38, "RPBE": 1.39}, {"member": "a dangling bond on Si, backed by three O, at H113, 3.6 Å into the amorphous SiO₂ from interface 2, strained Si₀.₅Ge₀.₅(001) under SiO₂", "note": "In HSE06 and r²SCAN the program warned that an end may lie above its minimum, which would make the barrier from it too low. In r²SCAN the path dips at least 0.06 eV under its end on that side of the top, so the barrier from that dip is higher.", "HSE06": 2.6, "HISS": 2.77, "r²SCAN": 2.56, "r²SCAN+rVV10": 2.55, "RPBE": 2.51}, {"member": "a dangling bond on Si, backed by two Si and one Ge (a centre of the Pb family), at H106, 0.9 Å into the Si₀.₅Ge₀.₅ from interface 1, strained Si₀.₅Ge₀.₅(001) under SiO₂", "note": "In r²SCAN another route's end, with the products placed otherwise, lies 0.09 eV under this one's, so the barrier from there is that much higher.", "HSE06": 2.4, "HISS": 2.6, "r²SCAN": 2.39, "r²SCAN+rVV10": 2.38, "RPBE": 2.26}, {"member": "a dangling bond on Si, backed by two Si and one Ge, at H110, 0.8 Å into the Si₀.₅Ge₀.₅ from interface 2, strained Si₀.₅Ge₀.₅(001) under SiO₂", "HSE06": 2.01, "HISS": 2.18, "r²SCAN": 1.96, "r²SCAN+rVV10": 1.96, "RPBE": 1.87}], "agreement": {"margin": 0.05, "all methods": {"on_each_member's_sign": {"agree": 5, "disagree": 0}, "on_each_pair's_order": {"agree": 10, "disagree": 0}}, "HISS against HSE06": {"on_each_member's_sign": {"agree": 5, "disagree": 0}, "on_each_pair's_order": {"agree": 10, "disagree": 0}, "mean_difference": 0.176, "mean_absolute_difference_as_percent_of_the_mean_size": 7.7, "mean_absolute_difference_in_changes_between_members_as_percent_of_their_mean_size": 5.5}, "r²SCAN against HSE06": {"on_each_member's_sign": {"agree": 5, "disagree": 0}, "on_each_pair's_order": {"agree": 10, "disagree": 0}, "mean_difference": -0.052, "mean_absolute_difference_as_percent_of_the_mean_size": 2.3, "mean_absolute_difference_in_changes_between_members_as_percent_of_their_mean_size": 5.2}, "r²SCAN+rVV10 against HSE06": {"on_each_member's_sign": {"agree": 5, "disagree": 0}, "on_each_pair's_order": {"agree": 10, "disagree": 0}, "mean_difference": -0.06, "mean_absolute_difference_as_percent_of_the_mean_size": 2.6, "mean_absolute_difference_in_changes_between_members_as_percent_of_their_mean_size": 5.2}, "RPBE against HSE06": {"on_each_member's_sign": {"agree": 5, "disagree": 0}, "on_each_pair's_order": {"agree": 10, "disagree": 0}, "mean_difference": -0.11, "mean_absolute_difference_as_percent_of_the_mean_size": 4.8, "mean_absolute_difference_in_changes_between_members_as_percent_of_their_mean_size": 5.0}}}, {"quantity": "the reaction energy, in eV", "methods_and_checks": ["Plane-wave PAW DFT, with waves that fade out about a cutoff of 510 eV and end at 561, the one k-point (¼, ¼, ¼) and 0.01 eV of Gaussian smearing. A learned potential proposed each route, and r²SCAN and HSE06 each relaxed its ends and its elastic band, unless a member's note says otherwise. The other hybrids are single points on HSE06's path, and the other functionals on r²SCAN's. Each member has its own lowest route, so the partner atoms can differ, as well as what the series changes. A route has a start and an end. Each is this route's own local minimum, with the reactants or the products side by side, and their lowest form can lie well under it. Against 10 measured activation energies of H₂'s reaction with dangling bonds and of the H's loss, with zero-point terms, HSE06 was 0.35 eV off on average (16% of their size). That missed our marks, but beat predicting no change between like cases. The others' mean misses were: HISS 0.36 eV (17%), r²SCAN 0.39 eV (18%). At the Si and Ge of a channel, its barriers counted from H₂ in the gas were on average 0.33 eV too low (21%), and its energies to free an H atom 0.48 eV too high (18%). Some of the measured barriers count from H₂ dissolved in the oxide, which could move that first error by 0.1 eV (6%) either way. Those are all in Si, SiGe, SiC or SiO₂, and no other material's, passivant's or step's energy was checked. On SiO₂ on strained Si₀.₅Ge₀.₅(001): The disorder of so small a cell leaves a built-in field of about 0.5 V/nm in the film, in HSE06, which shifts its levels with depth."], "members": [{"member": "a dangling bond on O, backed by one Si, at H115, 5.3 Å into the amorphous SiO₂ from interface 1, strained Si₀.₅Ge₀.₅(001) under SiO₂", "note": "In r²SCAN another route's start, with the reactants placed otherwise, lies 0.15 eV under this one's, so the barrier from there is that much higher. In r²SCAN another route's end, with the products placed otherwise, lies 0.07 eV under this one's, so the barrier from there is that much higher.", "HSE06": -0.09, "HISS": -0.08, "r²SCAN": -0.06, "r²SCAN+rVV10": -0.06, "RPBE": -0.18}, {"member": "a dangling bond on Si, backed by one Ge, one O and one Si, at H111, 0.7 Å into the Si₀.₅Ge₀.₅ from interface 2, strained Si₀.₅Ge₀.₅(001) under SiO₂", "note": "In r²SCAN another route's start, with the reactants placed otherwise, lies 0.37 eV under this one's, so the barrier from there is that much higher. In r²SCAN another route's end, with the products placed otherwise, lies 0.20 eV under this one's, so the barrier from there is that much higher.", "HSE06": 0.11, "HISS": 0.18, "r²SCAN": 0.2, "r²SCAN+rVV10": 0.2, "RPBE": 0.08}, {"member": "a dangling bond on Si, backed by three O, at H113, 3.6 Å into the amorphous SiO₂ from interface 2, strained Si₀.₅Ge₀.₅(001) under SiO₂", "note": "In HSE06 and r²SCAN the program warned that an end may lie above its minimum, which would make the barrier from it too low. In r²SCAN the path dips at least 0.06 eV under its end on that side of the top, so the barrier from that dip is higher.", "HSE06": -0.27, "HISS": -0.25, "r²SCAN": -0.22, "r²SCAN+rVV10": -0.21, "RPBE": -0.33}, {"member": "a dangling bond on Si, backed by two Si and one Ge (a centre of the Pb family), at H106, 0.9 Å into the Si₀.₅Ge₀.₅ from interface 1, strained Si₀.₅Ge₀.₅(001) under SiO₂", "note": "In r²SCAN another route's end, with the products placed otherwise, lies 0.09 eV under this one's, so the barrier from there is that much higher.", "HSE06": 0.1, "HISS": 0.1, "r²SCAN": 0.09, "r²SCAN+rVV10": 0.09, "RPBE": 0.13}, {"member": "a dangling bond on Si, backed by two Si and one Ge, at H110, 0.8 Å into the Si₀.₅Ge₀.₅ from interface 2, strained Si₀.₅Ge₀.₅(001) under SiO₂", "HSE06": 0.36, "HISS": 0.38, "r²SCAN": 0.38, "r²SCAN+rVV10": 0.38, "RPBE": 0.38}], "agreement": {"margin": 0.05, "all methods": {"on_each_member's_sign": {"agree": 5, "disagree": 0}, "on_each_pair's_order": {"agree": 9, "disagree": 0, "too_close_to_tell": 1}}, "HISS against HSE06": {"on_each_member's_sign": {"agree": 5, "disagree": 0}, "on_each_pair's_order": {"agree": 9, "disagree": 0, "too_close_to_tell": 1}, "mean_difference": 0.024, "mean_absolute_difference_as_percent_of_the_mean_size": 12.9, "mean_absolute_difference_in_changes_between_members_as_percent_of_their_mean_size": 10.3}, "r²SCAN against HSE06": {"on_each_member's_sign": {"agree": 5, "disagree": 0}, "on_each_pair's_order": {"agree": 9, "disagree": 0, "too_close_to_tell": 1}, "mean_difference": 0.036, "mean_absolute_difference_as_percent_of_the_mean_size": 21.5, "mean_absolute_difference_in_changes_between_members_as_percent_of_their_mean_size": 15.8}, "r²SCAN+rVV10 against HSE06": {"on_each_member's_sign": {"agree": 5, "disagree": 0}, "on_each_pair's_order": {"agree": 9, "disagree": 0, "too_close_to_tell": 1}, "mean_difference": 0.038, "mean_absolute_difference_as_percent_of_the_mean_size": 22.6, "mean_absolute_difference_in_changes_between_members_as_percent_of_their_mean_size": 16.4}, "RPBE against HSE06": {"on_each_member's_sign": {"agree": 5, "disagree": 0}, "on_each_pair's_order": {"agree": 9, "disagree": 0, "too_close_to_tell": 1}, "mean_difference": -0.026, "mean_absolute_difference_as_percent_of_the_mean_size": 24.7, "mean_absolute_difference_in_changes_between_members_as_percent_of_their_mean_size": 21.9}}}, {"quantity": "the top's height over the separated reactants, with the site neutral, any molecule in the gas and any carrier at the band edge of Si₀.₅Ge₀.₅, in eV", "methods_and_checks": ["Plane-wave PAW DFT, with waves that fade out about a cutoff of 510 eV and end at 561, the one k-point (¼, ¼, ¼) and 0.01 eV of Gaussian smearing. A learned potential proposed each route, and r²SCAN and HSE06 each relaxed its ends and its elastic band, unless a member's note says otherwise. The other hybrids are single points on HSE06's path, and the other functionals on r²SCAN's. Each member has its own lowest route, so the partner atoms can differ, as well as what the series changes. A route has a start and an end. Each is this route's own local minimum, with the reactants or the products side by side, and their lowest form can lie well under it. Against 10 measured activation energies of H₂'s reaction with dangling bonds and of the H's loss, with zero-point terms, HSE06 was 0.35 eV off on average (16% of their size). That missed our marks, but beat predicting no change between like cases. The others' mean misses were: HISS 0.36 eV (17%), r²SCAN 0.39 eV (18%). At the Si and Ge of a channel, its barriers counted from H₂ in the gas were on average 0.33 eV too low (21%), and its energies to free an H atom 0.48 eV too high (18%). Some of the measured barriers count from H₂ dissolved in the oxide, which could move that first error by 0.1 eV (6%) either way. Those are all in Si, SiGe, SiC or SiO₂, and no other material's, passivant's or step's energy was checked. On SiO₂ on strained Si₀.₅Ge₀.₅(001): The disorder of so small a cell leaves a built-in field of about 0.5 V/nm in the film, in HSE06, which shifts its levels with depth."], "members": [{"member": "a dangling bond on O, backed by one Si, at H115, 5.3 Å into the amorphous SiO₂ from interface 1, strained Si₀.₅Ge₀.₅(001) under SiO₂", "note": "In r²SCAN another route's start, with the reactants placed otherwise, lies 0.15 eV under this one's, so the barrier from there is that much higher. In r²SCAN another route's end, with the products placed otherwise, lies 0.07 eV under this one's, so the barrier from there is that much higher.", "HSE06": 2.97, "HISS": 3.14, "r²SCAN": 2.88, "r²SCAN+rVV10": 2.78, "RPBE": 2.99}, {"member": "a dangling bond on Si, backed by one Ge, one O and one Si, at H111, 0.7 Å into the Si₀.₅Ge₀.₅ from interface 2, strained Si₀.₅Ge₀.₅(001) under SiO₂", "note": "In r²SCAN another route's start, with the reactants placed otherwise, lies 0.37 eV under this one's, so the barrier from there is that much higher. In r²SCAN another route's end, with the products placed otherwise, lies 0.20 eV under this one's, so the barrier from there is that much higher.", "HSE06": 2.29, "HISS": 2.44, "r²SCAN": 2.24, "r²SCAN+rVV10": 2.14, "RPBE": 2.5}, {"member": "a dangling bond on Si, backed by three O, at H113, 3.6 Å into the amorphous SiO₂ from interface 2, strained Si₀.₅Ge₀.₅(001) under SiO₂", "note": "In HSE06 and r²SCAN the program warned that an end may lie above its minimum, which would make the barrier from it too low. In r²SCAN the path dips at least 0.06 eV under its end on that side of the top, so the barrier from that dip is higher.", "HSE06": 2.71, "HISS": 2.85, "r²SCAN": 2.62, "r²SCAN+rVV10": 2.53, "RPBE": 2.81}, {"member": "a dangling bond on Si, backed by two Si and one Ge (a centre of the Pb family), at H106, 0.9 Å into the Si₀.₅Ge₀.₅ from interface 1, strained Si₀.₅Ge₀.₅(001) under SiO₂", "note": "In r²SCAN another route's end, with the products placed otherwise, lies 0.09 eV under this one's, so the barrier from there is that much higher.", "HSE06": 2.64, "HISS": 2.8, "r²SCAN": 2.55, "r²SCAN+rVV10": 2.45, "RPBE": 2.74}, {"member": "a dangling bond on Si, backed by two Si and one Ge, at H110, 0.8 Å into the Si₀.₅Ge₀.₅ from interface 2, strained Si₀.₅Ge₀.₅(001) under SiO₂", "HSE06": 2.7, "HISS": 2.83, "r²SCAN": 2.6, "r²SCAN+rVV10": 2.5, "RPBE": 2.82}], "agreement": {"margin": 0.05, "all methods": {"on_each_member's_sign": {"agree": 5, "disagree": 0}, "on_each_pair's_order": {"agree": 7, "disagree": 0, "too_close_to_tell": 3}}, "HISS against HSE06": {"on_each_member's_sign": {"agree": 5, "disagree": 0}, "on_each_pair's_order": {"agree": 7, "disagree": 0, "too_close_to_tell": 3}, "mean_difference": 0.15, "mean_absolute_difference_as_percent_of_the_mean_size": 5.6, "mean_absolute_difference_in_changes_between_members_as_percent_of_their_mean_size": 7.0}, "r²SCAN against HSE06": {"on_each_member's_sign": {"agree": 5, "disagree": 0}, "on_each_pair's_order": {"agree": 8, "disagree": 0, "too_close_to_tell": 2}, "mean_difference": -0.084, "mean_absolute_difference_as_percent_of_the_mean_size": 3.2, "mean_absolute_difference_in_changes_between_members_as_percent_of_their_mean_size": 7.0}, "r²SCAN+rVV10 against HSE06": {"on_each_member's_sign": {"agree": 5, "disagree": 0}, "on_each_pair's_order": {"agree": 8, "disagree": 0, "too_close_to_tell": 2}, "mean_difference": -0.182, "mean_absolute_difference_as_percent_of_the_mean_size": 6.8, "mean_absolute_difference_in_changes_between_members_as_percent_of_their_mean_size": 7.7}, "RPBE against HSE06": {"on_each_member's_sign": {"agree": 5, "disagree": 0}, "on_each_pair's_order": {"agree": 9, "disagree": 0, "too_close_to_tell": 1}, "mean_difference": 0.11, "mean_absolute_difference_as_percent_of_the_mean_size": 4.1, "mean_absolute_difference_in_changes_between_members_as_percent_of_their_mean_size": 28.0}}}]}